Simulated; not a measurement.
{"formula": "Zr3RhPd2Al3", "space_group": "P-62m", "property": "plasma frequency and Fermi velocity", "method": {"name": "r²SCAN", "program": "The DFT code and BoltzTraP2 26.3.1", "known_error": "In our tests on 28 metals, its plasma frequencies missed the measured ones by 13% in the median and were mostly too high, most of all in the magnets Fe and FeSn, at 1.7 and 2.6 times the measured."}, "notes": ["BoltzTraP2 interpolated the bands from 140 irreducible k-points. The sums over the Fermi surface are at 300 K, without spin–orbit coupling. The plasma frequency is Drude's, unscreened. All electrons are taken to have one mean free path λ, which isn't calculated. Correlations that make electrons heavier are left out."], "values": {"plasma_frequency_eV": 3.35, "rms_fermi_velocity_1e5_m_per_s": 3.71, "resistivity_times_mean_free_path_1e-16_ohm_m2": 17.1, "lowest_plasma_frequency_eV": 1.9, "highest_plasma_frequency_eV": 5.15, "resistivity_times_mean_free_path_along_best_axis_1e-16_ohm_m2": 7.59, "resistivity_times_mean_free_path_along_worst_axis_1e-16_ohm_m2": 45.7}, "structure": {"cell": {"a": 7.042, "c": 3.68}, "sites": [["Zr", "3f", 0.4058, 0, 0], ["Rh", "1a", 0, 0, 0], ["Pd", "2d", "1/3", "2/3", 0.5], ["Al", "3g", 0.7505, 0, 0.5]], "relaxed_in": "r²SCAN", "starting_structure": "a calculated one from the Open Quantum Materials Database"}, "ground_state": {"method": "r²SCAN", "program": "dft", "energy_above_hull_meV_per_atom": 16, "magnetic_order": "none"}, "notes_on_the_results": {"notes": ["The plasma frequency is 1.90 eV in the ab plane and 5.15 along c, with a root mean square of 3.35. On their own k-mesh, these sums have 0.55 states per eV and atom at the Fermi level.", "The resistivity times λ is 45.7 × 10⁻¹⁶ Ω m² in the ab plane and 7.59 along c, with a harmonic mean of 17.1."]}, "run_times": {"this_property": ["r²SCAN single point with band energies (9 atoms, 396 k-points, bands at 56 k-points): 14 s on 4 vCPUs (AMD EPYC).", "r²SCAN single point with band energies, 2 runs (9 atoms, 396 k-points): 12 s (bands at 140 k-points) and 16 s (bands at 320 k-points) on 16 vCPUs (AMD EPYC).", "BoltzTraP2, band interpolation and Boltzmann transport, 2 runs (9 atoms, 6 bands): 3 s (56 irreducible k-points) and 3 s (140 irreducible k-points) on 4 vCPUs (AMD EPYC).", "Together these used 8.8 vCPU-minutes."]}}